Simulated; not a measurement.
{"formula": "InAlS2", "space_group": "C2/m", "property": "electric field gradients and quadrupole couplings", "method": {"name": "r²SCAN+rVV10", "program": "dft", "known_error": "In our tests on 74 crystals, 83 quadrupole couplings of various elements lay typically 10% from the measured ones, and within 25% four times in five, though small ones can be far off."}, "notes": ["The gradients are for atoms at rest. Vzz is the tensor's principal value of largest size. A coupling is the size of eQVzz/h, for the isotope's tabulated quadrupole moment Q (Stone, IAEA, INDC(NDS)-0833, 2021). A site's number counts its element's sites in the structure's order.", "Spin–orbit coupling is left out, which can move the gradients at and beside In. In our tests it moved some heavy elements' by next to nothing, and Bi's in Bi₂Se₃ by over half.", "The remaining notes are on the crystal's structure and ground state.", "The gap in r²SCAN+rVV10 is typically 20 to 30% too narrow, by our tests."], "values": {"sites": {"In": {"Vzz_1e21_V_per_m2": 13.7, "asymmetry": 0.25, "isotope": "115In", "quadrupole_coupling_size_MHz": 255, "highest_NQR_line_MHz": 42.4}, "Al": {"Vzz_1e21_V_per_m2": -0.82, "asymmetry": 0.77, "Vzz_axis": "along b", "isotope": "27Al", "quadrupole_coupling_size_MHz": 2.92, "highest_NQR_line_MHz": 0.803}, "S1": {"Vzz_1e21_V_per_m2": -2.34, "asymmetry": 0.3, "isotope": "33S", "quadrupole_coupling_size_MHz": 3.93, "highest_NQR_line_MHz": 2.0}, "S2": {"Vzz_1e21_V_per_m2": -2.68, "asymmetry": 0.71, "isotope": "33S", "quadrupole_coupling_size_MHz": 4.5, "highest_NQR_line_MHz": 2.43}}}, "structure": {"cell": {"a": 11.01, "b": 5.777, "c": 6.821, "beta": 113.09}, "sites": [["In", "4i", 0.1663, 0, 0.6251], ["Al", "4g", 0, 0.2507, 0], ["S", "4i", 0.1674, 0, 0.0483], ["S", "4i", 0.4498, 0, 0.7256]], "relaxed_in": "r²SCAN+rVV10", "starting_structure": "a calculated one from the Alexandria database"}, "ground_state": {"method": "r²SCAN+rVV10", "program": "dft", "energy_above_hull_meV_per_atom": 115, "magnetic_order": "none"}, "notes_on_the_results": {"notes": ["By Löwdin's projections, Al's p orbital along the axis of Vzz holds 0.53 electrons, and the two across it 0.55 each on average. These counts move charge from anions to cations, so they compare only between sites with like neighbours, and to about 0.03 electron. In our tests an imbalance of under 0.2 electron followed the gradient poorly.", "The remaining notes are on the crystal's structure and ground state.", "The crystal's relaxation began in space group C2 with 8 atoms in the primitive cell, and ended within 0.03 Å of the higher symmetry of space group C2/m.", "The crystal lies 115 meV per atom above another structure of this formula, one from OQMD in space group I4/mcm."]}, "run_times": {"this_property": ["r²SCAN+rVV10 single point with electric field gradients (8 atoms, 196 k-points): 40 s on 4 vCPUs (Intel Xeon).", "r²SCAN+rVV10 single point (8 atoms, 196 k-points): 46 s on 4 vCPUs (Intel Xeon).", "Together these used 5.7 vCPU-minutes."]}}